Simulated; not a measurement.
{"formula": "Pd3Si", "space_group": "Pnma", "property": "relaxed structure and ground state", "method": {"name": "r²SCAN0", "program": "dft", "in_general": "The crystal is relaxed with density functional theory in a plane-wave PAW code, using r²SCAN0, a hybrid of r²SCAN with a quarter of exact exchange, with spin. DFT starts from a learned potential's guess (PET-MAD or PET-OMat) where that lies near the starting structure, and from the starting structure too where the guess goes far. A few collinear magnetic orders are tried wherever a moment survives, and the relaxation keeps the starting symmetry unless such an order lowers it. All this is at 0 K, for perfectly ordered crystals, without zero-point energy, spin–orbit coupling, a Hubbard U or long-range dispersion forces. Here r²SCAN relaxes each crystal first and searches its magnetic orders. r²SCAN0 then relaxes it again on a coarser k-mesh, and its energy is corrected to the usual mesh by the change that r²SCAN shows between the two. In HSE06, where we tested it, that leaves an error of about 2 meV per atom in an insulator, and up to 20 in a metal. Where both functionals give a crystal no moments and a gap of over 0.15 eV, and r²SCAN shows that the coarser mesh displaces its structure, that is corrected in the same way."}, "notes": ["r²SCAN0 began from r²SCAN's result, and ran on a coarser k-mesh. Its energy is corrected to the usual mesh by the change that r²SCAN shows between the two, which in a metal leaves it uncertain by 5 to 20 meV per atom."], "structure": {"cell": {"a": 5.814, "b": 7.516, "c": 5.228}, "sites": [["Pd", "4c", 0.0085, 0.25, 0.1036], ["Pd", "8d", 0.1761, 0.0544, 0.6742], ["Si", "4c", 0.3912, 0.25, 0.9657]], "relaxed_in": "r²SCAN0", "starting_structure": "a calculated one from the Materials Project", "before_relaxation": {"space_group": "Pnma", "cell": {"a": 5.823, "b": 7.556, "c": 5.292}, "sites": [["Pd", "4c", 0.0054, 0.25, 0.0965], ["Pd", "8d", 0.1783, 0.0521, 0.6769], ["Si", "4c", 0.394, 0.25, 0.9701]]}}, "values": {"volume_Å3_per_atom": 14.28, "density_g_per_cm3": 10.1, "formation_energy_eV_per_atom": -0.779, "band_gap_eV": 0.0, "magnetic_order": "none"}, "notes_on_the_results": {"notes": ["Relaxed Pd₃Si: space group Pnma, 16 atoms in the primitive cell, 14.28 Å³ per atom, 10.10 g/cm³", "Neighbours: Pd1 has 2 Si at 2.34 and 2.35 Å (125° apart) and 8 Pd at 2.78 to 2.96 Å. Pd2 has 3 Si (1 at 2.33, 1 at 2.46 and 1 at 2.56 Å) and 10 Pd at 2.78 to 3.01 Å. Si has 8 Pd at 2.33 to 2.56 Å. The shortest Si–Si distance is 3.68 Å.", "DFT ends in this structure both from the starting structure and from a learned potential's guess. Those two relaxations were in r²SCAN, from whose result r²SCAN0 went on.", "Formation energy: −0.779 eV per atom, from fcc Pd (space group Fm-3m, ferromagnetic in the lowest state that our search found in r²SCAN0, unlike the real metal) and Si (space group Fd-3m).", "Magnetism: no moments. No lower state with moments came from a search in r²SCAN, or from a start with high spins in r²SCAN0.", "r²SCAN had relaxed the crystal to 14.51 Å³ per atom.", "Band gap (r²SCAN0): none, so it is a metal."]}, "run_times": {"this_calculation": ["r²SCAN single point, 4 runs (16 atoms): from 9 s (64 k-points) to 21 s (54 k-points, spin-polarised) on 4 vCPUs (AMD EPYC), summing to 63 s.", "r²SCAN single point, 4 runs (16 atoms): from 10 s (144 k-points, spin-polarised, light settings) to 14 s (420 k-points) on 16 vCPUs, summing to 44 s.", "r²SCAN relaxation, 3 runs (16 atoms): from 7 s (180 k-points, 2 steps) to 17 s (180 k-points, 7 steps) on 16 vCPUs (AMD EPYC), summing to 33 s.", "r²SCAN0 single point (16 atoms, 64 k-points): 3.6 min on 16 vCPUs (AMD EPYC).", "r²SCAN0 single point, 2 runs (16 atoms, 64 k-points, spin-polarised): 3.6 to 4.2 min each on 32 vCPUs.", "r²SCAN0 relaxation (16 atoms, 64 k-points, 6 steps): 15 min on 16 vCPUs (Intel Xeon).", "Together these used 9.6 vCPU-hours."]}}